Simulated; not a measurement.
{"material": "amorphous SiO₂/largely crystalline HfO₂ with an oxide layer of 50% Po and 50% Th", "family": "dipole layers between amorphous silica and largely crystalline hafnia", "design": {"dopant": "Th", "codopant": "Po", "share": 50}, "added_cations_1e14_per_cm2": {"Po": 3.63, "Th": 3.63}, "method": "Learned potentials made this structure. NEP89 quenched the two films, and PET-MAD relaxed them, and then, with every mass set to 25 u, melted the middle of the stack at 5000 K, held it at 3200 K for 4.5 ps, cooled it to 1400 K in 9 ps and then to 100 K, and relaxed it. r²SCAN at 500 eV (PAW, Γ point, dipole correction) then relaxed it for up to 12 steps, towards 0.12 eV/Å. Atoms tagged 0 stayed where the potentials put them, and those tagged 2 moved as one body. The undoped stacks' and crystalline oxides' values were calculated beforehand in the DFT code, with the same PAW files. A threshold shift is the vacuum step of a blank, which is the same stack with a layer of HfO₂, less this stack's.", "check_against_measurements": "This method missed its check: for six elements, differences between mean shifts were 0.32 V off, where 0.25 was allowed and predicting no change gives 0.44. That supports a large change's direction, and not its size. The other quantities are unchecked. No measured shift was compared for Po. No measured shift was compared for Th.", "limits": "There is no silicon channel, gate metal or fixed charge, and the layer was put at the interface by hand. The potentials have no explicit long-range electrostatics. PET-MAD's energies favour large dipoles more than r²SCAN's do, so it probably exaggerates differences between layers. The slab's free faces can set its gap. The melt's height is fixed by an assumed volume for each oxide, which the added thickness mostly repeats.", "note": "This is one small glass. Its step scatters from glass to glass by 0.6 to 1.2 V, depending on the layer, so only the mean of many is a prediction. A state's shares are as the DFT code divides it among the atoms, and another division would give other shares.", "zero_of_the_shifts": "The blank only adds HfO₂ to HfO₂, which should shift nothing, yet its vacuum step lies 0.26 ± 0.05 V from that of the stack with no layer, for an unknown cause. So the zero of these shifts is unsure by about that much, and those from the blank were mostly more negative than the measured ones.", "threshold_shift_of_all_cells_V": {"mean": -0.834, "standard_error": 0.07, "cells": 127, "mean_from_the_stack_with_no_layer": -0.569}, "r2SCAN": {"vacuum_step_hafnia_less_silica_eV": 0.854, "slab_gap_eV": 2.153, "highest_filled_state_shares": {"O": 0.96, "Si": 0.0, "Hf": 0.04, "Po": 0.0, "Th": 0.0}, "lowest_empty_state_shares": {"O": 0.47, "Si": 0.02, "Hf": 0.01, "Po": 0.46, "Th": 0.04}, "threshold_shift_V": -2.269, "largest_force_left_eV_per_angstrom": 0.103, "dopants": {"Po": {"effective_coordination_number": 4.47, "oxygen_bond_angstrom": 2.151, "share_of_its_oxygens_on_Si": 0.35, "share_of_its_oxygens_on_Hf": 0.55}, "Th": {"effective_coordination_number": 5.37, "oxygen_bond_angstrom": 2.34, "share_of_its_oxygens_on_Si": 0.45, "share_of_its_oxygens_on_Hf": 0.4}}, "Si_O_Si_bridges": 40, "oxygens_on_one_Si": 16, "O_O_bonds": 0}, "structure_from_the_learned_potentials": {"cell_angstrom": [10.5, 10.5, 30.0], "elements": "O O O O O Si Si O Si Si Si O Si Si O O O Si O Si Si O O Si Si Si O O O O O Si O O O O O O O O Si O O O Si O O O O O O O O Si O O O Si Si O Si Si Si O Si O Si O O O O O Hf O O O Hf O Hf O O O O O O O Hf O O O Hf Hf O O O O Hf O O O O O O Hf Hf O Hf O Hf O O Hf O O Hf Hf O O Hf O Hf O Hf O Hf O Hf O O Hf O Hf O O Hf O O O O O O O Hf Hf Po O Po Th O O O O Po Th Th O O O O O Th Po O O O O O O", "tags": "101011000000111100101101001100010011001110100001010111001011010010110110211222221212112212212221212111111112222111222112211211122212121221211211111111111111111111111111", "positions_angstrom": [[9.314, 8.038, 13.736], [6.463, 9.793, 5.471], [6.913, 8.586, 12.424], [7.145, 3.904, 5.852], [2.843, 5.796, 13.232], [9.448, 0.851, 9.266], [5.062, 9.721, 6.309], [4.737, 3.018, 6.395], [2.286, 0.317, 6.388], [1.471, 7.931, 7.657], [6.609, 5.971, 8.744], [3.157, 4.156, 8.125], [9.582, 7.097, 12.455], [7.903, 5.002, 11.25], [1.212, 8.057, 9.245], [2.153, 5.241, 10.714], [5.326, 6.929, 8.369], [5.747, 4.28, 6.586], [0.458, 6.292, 12.421], [3.699, 2.698, 7.584], [6.407, 1.097, 15.172], [4.977, 1.752, 11.39], [3.79, 0.089, 5.752], [1.631, 5.197, 12.315], [8.681, 3.822, 6.42], [6.807, 9.943, 8.738], [3.686, 3.718, 16.382], [1.59, 9.001, 11.582], [4.597, 8.189, 6.199], [6.177, 4.528, 8.137], [0.676, 4.201, 8.764], [3.836, 1.761, 10.267], [8.748, 3.639, 8.039], [8.982, 10.395, 5.532], [7.598, 3.594, 11.899], [6.732, 5.801, 10.35], [1.889, 9.407, 7.1], [8.011, 6.479, 8.023], [10.294, 10.213, 10.012], [7.797, 0.639, 9.378], [2.16, 4.158, 9.479], [4.516, 2.015, 8.803], [4.761, 4.916, 18.51], [9.978, 0.842, 7.748], [9.97, 1.032, 6.132], [5.452, 10.163, 7.848], [8.366, 7.775, 5.709], [2.598, 2.83, 10.3], [2.732, 6.909, 7.405], [9.696, 7.996, 11.084], [0.962, 0.732, 5.524], [1.908, 4.248, 18.598], [8.326, 8.919, 16.181], [0.431, 8.797, 10.435], [9.45, 2.54, 5.772], [2.49, 1.681, 7.262], [5.065, 7.01, 13.57], [7.912, 9.303, 6.05], [2.809, 10.078, 11.831], [6.3, 9.288, 10.111], [9.066, 6.73, 6.764], [3.53, 6.886, 14.231], [4.341, 6.862, 7.06], [4.889, 5.607, 6.155], [4.79, 2.667, 16.976], [9.337, 5.275, 6.082], [9.733, 3.736, 9.292], [3.0, 0.354, 10.426], [0.046, 7.358, 7.094], [9.208, 4.874, 10.296], [9.753, 2.269, 9.989], [7.828, 9.237, 7.684], [9.602, 9.413, 22.989], [4.941, 1.529, 15.776], [0.346, 9.613, 18.428], [0.215, 0.663, 22.71], [6.934, 7.663, 24.08], [5.782, 2.413, 24.519], [4.343, 2.411, 23.0], [2.974, 9.405, 24.462], [8.552, 7.805, 18.461], [0.53, 5.914, 24.525], [7.292, 0.907, 16.503], [5.783, 5.916, 24.519], [4.426, 9.822, 18.448], [9.621, 2.434, 20.773], [6.934, 4.164, 24.085], [2.973, 5.908, 24.473], [6.498, 8.539, 20.108], [0.216, 4.162, 22.713], [9.599, 2.414, 22.992], [4.559, 7.749, 19.846], [2.937, 0.662, 22.514], [5.463, 4.161, 22.704], [2.974, 2.404, 24.478], [8.262, 0.558, 18.888], [9.601, 5.914, 22.988], [3.135, 7.356, 18.359], [0.53, 2.411, 24.529], [8.92, 0.784, 12.701], [4.417, 2.429, 20.858], [8.863, 3.07, 15.991], [9.455, 9.306, 20.811], [8.158, 2.269, 17.727], [3.033, 5.449, 17.549], [5.846, 7.242, 18.077], [8.321, 7.637, 20.444], [5.464, 7.66, 22.694], [4.345, 5.909, 22.999], [2.94, 7.649, 22.514], [8.221, 2.417, 24.457], [8.643, 4.149, 20.369], [6.96, 3.141, 19.743], [4.468, 5.99, 20.856], [1.682, 7.659, 24.099], [1.681, 4.158, 24.105], [8.19, 4.163, 22.5], [4.075, 2.034, 18.306], [6.791, 5.401, 17.911], [8.19, 0.667, 22.5], [6.931, 0.664, 24.083], [9.465, 5.956, 20.837], [9.705, 4.977, 16.346], [8.221, 9.414, 24.45], [5.308, 4.167, 20.345], [7.773, 6.021, 16.272], [10.054, 0.484, 19.74], [2.938, 4.151, 22.521], [0.531, 9.411, 24.526], [4.347, 9.41, 22.991], [7.033, 5.644, 19.987], [1.683, 0.659, 24.101], [6.916, 2.169, 14.061], [0.218, 7.664, 22.705], [10.059, 8.392, 17.141], [5.783, 9.413, 24.513], [8.222, 5.917, 24.452], [8.701, 4.406, 18.247], [8.192, 7.661, 22.498], [1.073, 3.722, 16.113], [4.269, 9.423, 12.154], [5.461, 0.663, 22.698], [1.662, 2.391, 17.961], [3.707, 0.721, 19.995], [2.176, 2.599, 14.781], [6.279, 3.369, 17.175], [0.316, 10.093, 13.812], [7.097, 7.894, 14.7], [6.401, 10.264, 14.228], [5.369, 8.818, 16.085], [1.132, 3.766, 12.884], [4.018, 9.404, 20.862], [6.733, 9.22, 17.956], [3.223, 9.054, 16.564], [6.832, 0.656, 12.129], [2.274, 1.217, 16.365], [0.364, 6.576, 16.926], [9.55, 5.054, 14.435], [1.817, 1.098, 19.584], [8.246, 6.146, 12.351], [9.104, 3.05, 13.702], [5.348, 7.826, 11.486], [10.223, 2.007, 18.153], [2.915, 8.366, 14.387], [3.545, 6.422, 15.792], [0.327, 1.575, 14.483], [2.275, 0.417, 13.12], [0.733, 9.383, 15.69]]}, "structure_after_r2SCAN": {"cell_angstrom": [10.5, 10.5, 30.0], "elements": "O O O O O Si Si O Si Si Si O Si Si O O O Si O Si Si O O Si Si Si O O O O O Si O O O O O O O O Si O O O Si O O O O O O O O Si O O O Si Si O Si Si Si O Si O Si O O O O O Hf O O O Hf O Hf O O O O O O O Hf O O O Hf Hf O O O O Hf O O O O O O Hf Hf O Hf O Hf O O Hf O O Hf Hf O O Hf O Hf O Hf O Hf O Hf O O Hf O Hf O O Hf O O O O O O O Hf Hf Po O Po Th O O O O Po Th Th O O O O O Th Po O O O O O O", "tags": "101011000000111100101101001100010011001110100001010111001011010010110110211222221212112212212221212111111112222111222112211211122212121221211211111111111111111111111111", "positions_angstrom": [[9.356, 8.146, 13.703], [6.463, 9.793, 5.471], [6.935, 8.727, 12.465], [7.145, 3.904, 5.852], [2.874, 5.916, 13.194], [9.441, 0.869, 9.262], [5.062, 9.721, 6.309], [4.737, 3.018, 6.395], [2.286, 0.317, 6.388], [1.471, 7.931, 7.657], [6.609, 5.971, 8.744], [3.157, 4.156, 8.125], [9.59, 7.175, 12.449], [7.925, 5.044, 11.241], [1.212, 8.085, 9.239], [2.175, 5.283, 10.687], [5.326, 6.929, 8.369], [5.747, 4.28, 6.586], [0.483, 6.396, 12.366], [3.699, 2.698, 7.584], [6.424, 1.264, 15.19], [4.967, 1.786, 11.387], [3.79, 0.089, 5.752], [1.654, 5.299, 12.294], [8.681, 3.822, 6.42], [6.807, 9.943, 8.738], [3.709, 3.874, 16.367], [1.562, 9.044, 11.583], [4.597, 8.189, 6.199], [6.177, 4.528, 8.137], [0.676, 4.201, 8.764], [3.826, 1.77, 10.265], [8.748, 3.639, 8.039], [8.982, 10.395, 5.532], [7.639, 3.632, 11.886], [6.742, 5.802, 10.34], [1.889, 9.407, 7.1], [8.011, 6.479, 8.023], [10.29, 10.246, 10.011], [7.792, 0.67, 9.334], [2.162, 4.175, 9.481], [4.516, 2.015, 8.803], [4.81, 5.053, 18.525], [9.978, 0.842, 7.748], [9.97, 1.032, 6.132], [5.452, 10.163, 7.848], [8.366, 7.775, 5.709], [2.592, 2.842, 10.293], [2.732, 6.909, 7.405], [9.664, 8.035, 11.042], [0.962, 0.732, 5.524], [1.922, 4.417, 18.574], [8.417, 9.15, 16.169], [0.422, 8.822, 10.43], [9.45, 2.54, 5.772], [2.49, 1.681, 7.262], [5.115, 7.079, 13.593], [7.912, 9.303, 6.05], [2.8, 10.102, 11.817], [6.321, 9.274, 10.096], [9.066, 6.73, 6.764], [3.562, 6.985, 14.228], [4.341, 6.862, 7.06], [4.889, 5.607, 6.155], [4.81, 2.831, 16.983], [9.337, 5.275, 6.082], [9.734, 3.753, 9.293], [2.997, 0.363, 10.396], [0.046, 7.358, 7.094], [9.226, 4.911, 10.278], [9.746, 2.286, 9.986], [7.828, 9.237, 7.684], [9.692, 9.618, 22.974], [4.95, 1.689, 15.771], [0.398, 9.844, 18.425], [0.305, 0.868, 22.694], [7.024, 7.867, 24.065], [5.872, 2.618, 24.504], [4.433, 2.616, 22.984], [3.064, 9.609, 24.446], [8.622, 8.128, 18.468], [0.62, 6.118, 24.51], [7.315, 1.083, 16.514], [5.873, 6.121, 24.504], [4.467, 9.998, 18.431], [9.678, 2.624, 20.734], [7.024, 4.368, 24.07], [3.063, 6.112, 24.458], [6.598, 8.786, 20.099], [0.306, 4.366, 22.697], [9.689, 2.618, 22.977], [4.648, 7.962, 19.829], [3.027, 0.866, 22.499], [5.552, 4.366, 22.688], [3.064, 2.608, 24.463], [8.26, 0.686, 18.885], [9.691, 6.118, 22.973], [3.217, 7.514, 18.345], [0.62, 2.615, 24.514], [8.954, 0.877, 12.781], [4.5, 2.622, 20.834], [8.893, 3.248, 16.0], [9.541, 9.491, 20.803], [8.176, 2.455, 17.748], [3.099, 5.609, 17.579], [5.941, 7.418, 18.12], [8.4, 7.817, 20.459], [5.554, 7.864, 22.679], [4.435, 6.114, 22.984], [3.03, 7.854, 22.498], [8.311, 2.622, 24.442], [8.743, 4.367, 20.368], [7.031, 3.396, 19.673], [4.573, 6.204, 20.834], [1.772, 7.863, 24.083], [1.771, 4.363, 24.09], [8.28, 4.368, 22.485], [4.087, 2.19, 18.296], [6.824, 5.575, 17.955], [8.28, 0.872, 22.485], [7.021, 0.868, 24.067], [9.574, 6.16, 20.807], [9.736, 5.183, 16.358], [8.311, 9.618, 24.435], [5.379, 4.365, 20.392], [7.804, 6.212, 16.297], [10.092, 0.674, 19.784], [3.028, 4.356, 22.506], [0.621, 9.616, 24.511], [4.437, 9.614, 22.976], [7.14, 5.87, 20.003], [1.773, 0.864, 24.085], [6.951, 2.318, 14.065], [0.308, 7.868, 22.689], [10.15, 8.635, 17.122], [5.872, 9.618, 24.497], [8.312, 6.122, 24.437], [8.77, 4.606, 18.232], [8.282, 7.866, 22.482], [1.079, 3.916, 16.093], [4.262, 9.447, 12.105], [5.55, 0.868, 22.682], [1.669, 2.55, 17.998], [3.741, 0.915, 20.022], [2.204, 2.782, 14.843], [6.301, 3.523, 17.146], [0.346, 10.259, 13.802], [7.135, 8.05, 14.783], [6.395, 10.441, 14.238], [5.46, 8.901, 16.052], [1.138, 3.89, 12.876], [4.115, 9.613, 20.848], [6.908, 9.436, 18.04], [3.378, 9.183, 16.573], [6.863, 0.791, 12.17], [2.27, 1.42, 16.378], [0.374, 6.78, 16.928], [9.572, 5.222, 14.437], [1.836, 1.297, 19.625], [8.264, 6.208, 12.318], [9.168, 3.188, 13.77], [5.42, 7.9, 11.568], [10.228, 2.164, 18.145], [2.955, 8.465, 14.37], [3.57, 6.514, 15.783], [0.384, 1.714, 14.466], [2.282, 0.483, 13.073], [0.787, 9.573, 15.645]]}, "run_times": ["melt and quench of 2 cells with the learned potential PET-MAD, 64 runs (168 atoms): 4,283 to 6,099 s each on 4 vCPUs (AMD EPYC).", "r²SCAN relaxation, 128 runs (168 atoms): 510 to 3,477 s each on 16 vCPUs (AMD EPYC, Intel Xeon).", "HSE06 single point, 4 runs (168 atoms): 760 to 1,526 s each on 16 vCPUs (AMD EPYC, Intel Xeon)."]}